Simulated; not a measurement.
{"formula": "KIO3", "space_group": "R3m", "property": "the electronic and static permittivities, Born charges and optical vibrations at Γ", "method": {"name": "the dielectric response, starting from the crystal as relaxed in HSE06+D3", "program": "our DFT code", "run_in": "HSE06+D3", "as_run": ["Our DFT code calculated the response to a field and the vibrations at Γ by perturbation theory in HSE06+D3, for the relaxed crystal."], "by_quantity": ["birefringence: HSE06+D3, of the electrons alone, at long wavelengths; in size", "refractive index: HSE06+D3, of the electrons alone, at long wavelengths"], "in_general": "Perturbation theory gives the electronic permittivity and, except in most magnets, the Born charges. Where it can't take the ground state's functional, another stands in. Harmonic vibrations give the ions' part. Against measurements, r²SCAN's electronic permittivity was typically 5% off (HSE06's 2%), at worst 31% high or 66% low, and the top frequency 3%. Across 120 crystals, r²SCAN's static permittivity was typically 4% off below 20, and 21% above. Our DFT code gives the electrons' response and force constants. A repeat uses VASP. Our own scripts take slopes where runs give only forces or Berry phases, impose symmetry and sum rules, find the modes, and apply Gonze and Lee's formulas.", "caveats": ["At room temperature the crystal is triclinic, so a measurement may be of that form and not of this one."]}, "notes": ["Our DFT code calculated the response to a field and the vibrations at Γ by perturbation theory in HSE06+D3, for the relaxed crystal."], "structure": {"cell": {"a": 6.187, "c": 7.684}, "sites": [["K", "3a", 0, 0, 0], ["I", "3a", 0, 0, 0.4999], ["O", "9b", 0.1479, 0.8521, 0.3872]], "relaxed_in": "HSE06+D3", "starting_structure": "a calculated one from the Materials Project"}, "values": {"electronic_permittivity": 3.37, "static_permittivity": 9.0, "refractive_index": 1.837, "birefringence": 0.145, "lowest_optical_vibration_at_Γ_in_cm⁻¹": 93, "highest_vibration_at_Γ_without_the_longitudinal_shift_in_cm⁻¹": 773, "highest_vibration_at_Γ_with_the_longitudinal_shift_in_cm⁻¹": 838}, "notes_on_the_results": {"notes": ["Electronic permittivity ε∞, with the ions held: 3.55 in the plane of a and b and 3.02 along c, with a mean of 3.37. Well below the gap and above the vibrations, the mean gives a refractive index of 1.837, and the birefringence is 0.145, with the lower index for a field along c.", "Born charges in e, as means over directions: K +1.23, I +3.99 (principal values +3.24, +4.36 and +4.36), O −1.74 (principal values −3.25, −1.00 and −0.98). For a shift and a field along c they are +1.21, +3.24 and −1.48.", "Static permittivity, with the ions free and the cell held: 9.66 in the plane of a and b and 7.60 along c, with a mean of 8.98. Of the 5.60 that the ions add to the mean, 2.96 comes from the vibration at 93 cm⁻¹ (kinetic energy 80% K and 11% O), 1.08 from that at 97 cm⁻¹ (82% K and 12% I) and 0.74 from that at 729 cm⁻¹ (87% O and 13% I). The polar vibrations' mean frequency, weighted by what each adds and taken over inverse squares, is 110 cm⁻¹.", "Optical vibrations at Γ, without the longitudinal shift, in cm⁻¹: 93* (×2), 97*, 122, 176* (×2), 299* (×2), 346*, 729* (×2), 773*. Those marked * are infrared-active. The lowest one's kinetic energy is 80% K and 11% O, and the highest one's 92% O. With the field that a long polar wave brings, the highest frequency in any direction is 838 cm⁻¹, and that vibration's kinetic energy is 87% O and 13% I."]}, "run_times": {"this_calculation": ["Our DFT code, HSE06+D3 DFPT Γ-point phonons with their ground state (5 atoms, 6×6×6 k-mesh): 4.2 min on 16 vCPUs (AMD EPYC).", "Our DFT code, HSE06 single point (5 atoms, 54 k-points): 19 s on 16 vCPUs (Intel Xeon).", "Our DFT code, HSE06 DFPT permittivity and Born charges with their ground state (5 atoms, 54 k-points, 96-point k-mesh for the field's response in a reduced basis, 3×3×3 k-mesh for the exact exchange in that response): 15 min on 16 vCPUs (Intel Xeon).", "Together these used 5.3 vCPU-hours."]}}